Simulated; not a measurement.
{"material": "amorphous Ta₃₇Si₃₅Zr₂₈ oxide", "family": "amorphous high-κ oxides", "design": {"base": "Zr", "second": "Si", "second_percent": 35, "third": "Ta", "third_percent": 37, "fourth": null, "fourth_percent": 0, "nitrogen": 0}, "nominal_atomic_percent": {"O": 68.6, "Si": 10.99, "Ta": 11.62, "Zr": 8.79}, "method": "One cell of this glass, which learned potentials quenched from the melt and DFT then relaxed. One cell's values scatter about the glass's. Springs kept the hot anions from pairing. So fast a quench leaves more disorder than a real glass has, and the composition may really crystallise or unmix. VASP then calculated the cells in r²SCAN+rVV10 at one k-point, without spin. A cell counts as relaxed if no force is over 0.15 eV/Å. A learned potential proposes how the ions follow a strain or a field, and directions in which it slides are pinned. That can leave one cell's modulus a fifth too high. The moduli are Voigt's averages, an upper bound. Neighbours are counted within 1.32 times the cation's usual distance to its three nearest anions, and their means are over the cations. The mean bond length averages each kind of bond's median. The formation energy is from the elements' crystals and molecules, whose runs had their own cutoff and k-meshes, with no correction. The electrons' responses are plain r²SCAN's. The spectrum is of independent electrons on a finer mesh, with the empty bands raised by HSE06's shift. Tauc's line is fitted where α is 30,000 to 200,000 per cm, and no gap is given where it ends well below the cells' lowest transitions. The index is at 633 nm, from ε∞ in a finite field, with that spectrum's dispersion.", "check_against_measurements": {"summary": "Against measurements on dense films and bulk glasses of oxides and oxynitrides, this method's mean error, and its root-mean-square error in a change, were: density 1% low and 5% (45 cases); Young's modulus 18% low and 21% (29 cases); index 1% high and 3% (34 cases); dielectric constant κ 3% low and 37% (76 cases); Tauc gap 13% low and 23% (31 cases, and 1 with no value). Over amorphous materials of all sorts, they were 1% high and 2% for 50 bond lengths, and 1% high and 13% for 53 coordination numbers. No formation energy or thermal conductivity was compared.", "properties": {"density": {"bar": "met", "least_change_taken_as_resolved": "12%"}, "Young's modulus": {"bar": "missed, with an error in a change of 21% (23% among films), against a bar of 11% and 64% for predicting no change", "least_change_taken_as_resolved": "26%"}, "refractive index": {"bar": "missed, with an error in a change of 4.1% among films, against a bar of 3.5% and 19% for predicting no change", "least_change_taken_as_resolved": "7%"}, "dielectric constant κ": {"bar": "missed, with an error in a change of 37% (45% among films), against a bar of 15% and 90% for predicting no change", "least_change_taken_as_resolved": "57%"}, "Tauc gap": {"bar": "missed, with an error in a change of 23%, against a bar of 9% and 39% for predicting no change", "least_change_taken_as_resolved": "26%"}, "mean bond length": {"bar": "missed, with an error in a change of 2.7% among films, against a bar of 2% and 22% for predicting no change", "least_change_taken_as_resolved": "4%"}, "mean coordination number": {"bar": "missed, with an error in a change of 13% (15% among films), against a bar of 10% and 69% for predicting no change", "least_change_taken_as_resolved": "17%"}}}, "atoms_in_the_cell": {"O": 70, "Si": 11, "Ta": 12, "Zr": 9}, "density_g_per_cm3": 5.0, "youngs_modulus_gpa": 77.72, "mean_coordination": 5.125, "mean_bond_length_angstrom": 1.921, "formation_energy_ev_per_atom": -3.141, "static_dielectric_constant": 11.677, "refractive_index": 1.861, "tauc_gap_ev": 5.195, "bulk_modulus_gpa": 57.522, "shear_modulus_gpa": 30.483, "electronic_dielectric_constant": 3.357, "hse06_gap_between_levels_at_gamma_ev": 5.339, "failures": [], "structure_from_the_learned_potential": {"cubic_cell_side_angstrom": 11.388, "positions_angstrom": {"O": [[1.036, 9.705, 3.969], [3.137, 1.723, 2.734], [7.392, 2.907, 4.533], [7.419, 4.981, 2.848], [2.39, 2.978, 0.584], [10.688, 10.783, 5.591], [11.052, 2.928, 0.869], [5.818, 8.43, 9.024], [1.26, 3.841, 3.255], [3.677, 8.77, 4.54], [3.047, 9.68, 8.578], [2.497, 2.543, 5.211], [0.075, 0.234, 1.658], [10.933, 3.771, 8.087], [6.058, 6.125, 0.55], [8.385, 2.443, 0.932], [10.589, 11.348, 7.974], [8.28, 10.445, 5.996], [6.528, 0.6, 5.057], [10.036, 9.334, 2.848], [2.489, 7.933, 10.64], [4.046, 4.22, 8.423], [5.93, 0.651, 9.707], [0.82, 4.354, 5.868], [0.735, 6.51, 7.723], [1.821, 8.538, 6.434], [7.556, 11.192, 1.828], [3.903, 7.026, 7.795], [1.14, 11.144, 10.649], [11.095, 7.428, 5.384], [7.104, 9.906, 11.093], [10.805, 8.664, 7.643], [11.304, 6.972, 1.263], [5.42, 6.774, 3.265], [5.997, 2.425, 6.99], [3.348, 1.373, 8.747], [10.145, 9.985, 0.083], [9.465, 3.3, 2.948], [8.306, 10.274, 8.846], [1.625, 11.21, 6.595], [4.569, 9.918, 10.557], [2.588, 5.76, 0.927], [0.618, 1.145, 3.825], [6.029, 10.574, 7.311], [1.251, 4.842, 9.887], [8.196, 8.18, 7.236], [9.42, 4.945, 0.774], [3.492, 0.07, 4.775], [3.897, 0.736, 0.257], [1.652, 7.043, 3.034], [7.764, 5.801, 5.514], [4.402, 4.183, 2.084], [6.921, 8.528, 2.285], [10.372, 6.472, 10.302], [5.866, 1.644, 1.718], [1.131, 9.354, 1.146], [6.178, 9.423, 4.802], [4.678, 3.212, 10.773], [3.674, 7.973, 1.9], [8.713, 7.346, 0.959], [4.893, 2.404, 4.523], [4.855, 10.296, 2.289], [9.248, 0.627, 3.551], [9.689, 3.869, 5.714], [11.326, 1.891, 6.385], [9.284, 5.72, 8.074], [4.283, 6.149, 10.011], [3.063, 5.118, 4.615], [9.834, 6.016, 3.561], [6.223, 5.702, 8.052]], "Si": [[9.606, 3.428, 1.293], [0.445, 7.793, 6.752], [0.23, 10.536, 0.447], [11.024, 3.446, 6.499], [6.22, 2.168, 5.411], [6.681, 10.569, 5.82], [1.913, 3.984, 4.744], [4.645, 5.724, 8.453], [3.494, 1.618, 4.349], [10.001, 6.426, 0.48], [0.118, 0.343, 6.685]], "Ta": [[5.143, 8.784, 3.329], [2.341, 9.939, 5.253], [6.999, 6.566, 1.922], [8.753, 4.659, 4.235], [11.173, 5.46, 8.895], [2.0, 7.685, 1.085], [3.901, 8.244, 9.338], [6.444, 10.22, 9.211], [9.415, 9.925, 7.392], [4.24, 2.533, 1.203], [7.819, 6.409, 7.263], [10.842, 11.113, 3.628]], "Zr": [[5.69, 11.123, 0.716], [1.067, 2.238, 2.083], [3.576, 5.864, 2.87], [7.788, 1.703, 2.7], [11.151, 7.601, 3.419], [8.544, 9.55, 1.212], [2.999, 11.24, 9.979], [4.984, 2.346, 8.78], [3.026, 4.618, 10.72]]}}, "structure_relaxed_by_dft": {"cubic_cell_side_angstrom": 11.366, "positions_angstrom": {"O": [[1.048, 9.698, 3.996], [3.133, 1.697, 2.724], [7.388, 2.929, 4.532], [7.392, 4.94, 2.815], [2.392, 2.97, 0.575], [10.669, 10.744, 5.617], [11.048, 2.925, 0.848], [5.839, 8.415, 8.992], [1.313, 3.86, 3.242], [3.67, 8.704, 4.532], [3.069, 9.682, 8.529], [2.5, 2.519, 5.207], [0.055, 0.241, 1.672], [10.893, 3.73, 8.086], [6.085, 6.067, 0.457], [8.384, 2.415, 0.932], [10.604, 11.313, 7.999], [8.274, 10.386, 5.948], [6.549, 0.616, 5.038], [10.016, 9.342, 2.848], [2.481, 7.986, 10.628], [3.995, 4.214, 8.44], [5.917, 0.65, 9.705], [0.811, 4.327, 5.862], [0.725, 6.444, 7.681], [1.827, 8.498, 6.446], [7.539, 11.159, 1.849], [3.902, 7.024, 7.756], [1.144, 11.137, 10.647], [11.056, 7.435, 5.384], [7.115, 9.893, 11.055], [10.807, 8.635, 7.674], [11.285, 6.96, 1.254], [5.385, 6.738, 3.2], [5.999, 2.439, 6.983], [3.359, 1.387, 8.746], [10.116, 9.969, 0.068], [9.471, 3.312, 2.941], [8.302, 10.329, 8.796], [1.645, 11.196, 6.592], [4.574, 9.884, 10.534], [2.55, 5.765, 0.917], [0.623, 1.171, 3.827], [6.014, 10.557, 7.271], [1.227, 4.85, 9.89], [8.206, 8.177, 7.26], [9.413, 4.934, 0.753], [3.525, 0.049, 4.772], [3.901, 0.737, 0.251], [1.639, 7.021, 3.048], [7.736, 5.809, 5.509], [4.349, 4.187, 2.065], [6.875, 8.493, 2.238], [10.327, 6.497, 10.262], [5.872, 1.649, 1.732], [1.098, 9.345, 1.176], [6.156, 9.411, 4.76], [4.695, 3.209, 10.764], [3.647, 7.97, 1.901], [8.694, 7.337, 0.963], [4.893, 2.397, 4.505], [4.829, 10.285, 2.268], [9.236, 0.629, 3.583], [9.662, 3.87, 5.697], [11.277, 1.871, 6.355], [9.247, 5.684, 8.051], [4.228, 6.174, 9.99], [3.08, 5.106, 4.661], [9.785, 6.04, 3.546], [6.197, 5.681, 8.075]], "Si": [[9.599, 3.418, 1.284], [0.445, 7.761, 6.758], [0.216, 10.526, 0.454], [10.987, 3.426, 6.492], [6.218, 2.178, 5.402], [6.677, 10.545, 5.782], [1.927, 3.971, 4.758], [4.609, 5.716, 8.439], [3.497, 1.596, 4.338], [9.977, 6.424, 0.465], [0.134, 0.338, 6.704]], "Ta": [[5.118, 8.758, 3.288], [2.371, 9.901, 5.275], [6.961, 6.519, 1.876], [8.714, 4.664, 4.231], [11.12, 5.433, 8.878], [1.977, 7.678, 1.068], [3.915, 8.237, 9.319], [6.459, 10.211, 9.171], [9.425, 9.901, 7.353], [4.25, 2.519, 1.207], [7.778, 6.408, 7.271], [10.838, 11.098, 3.642]], "Zr": [[5.694, 11.099, 0.701], [1.072, 2.24, 2.079], [3.506, 5.851, 2.889], [7.782, 1.694, 2.714], [11.121, 7.599, 3.419], [8.531, 9.526, 1.215], [2.992, 11.212, 9.943], [5.001, 2.355, 8.785], [2.999, 4.594, 10.707]]}}, "run_times": ["melt and quench on the learned potential PET-MAD-S 1.6 (with VASP's single points, to correct its pressure), 6 runs (102 atoms): 6,924 to 9,572 s each on 4 vCPUs (AMD EPYC).", "r²SCAN+rVV10 relaxation in VASP, 6 runs (102 atoms): 489 to 3,442 s each on 16 vCPUs (AMD EPYC, Intel Xeon).", "r²SCAN response to a field in VASP, 4 runs (102 atoms): 1,768 to 2,749 s each on 16 vCPUs (AMD EPYC).", "r²SCAN+rVV10 force constants in VASP, 4 runs (102 atoms): 648 to 888 s each on 16 vCPUs (AMD EPYC).", "r²SCAN+rVV10 elastic constants in VASP, 5 runs (102 atoms): 842 to 1,259 s each on 16 vCPUs (AMD EPYC, Intel Xeon).", "HSE06 levels in VASP, 4 runs (102 atoms): 282 to 331 s each on 16 vCPUs (AMD EPYC).", "r²SCAN optical spectrum in VASP, 4 runs (102 atoms): 695 to 984 s each on 16 vCPUs (AMD EPYC).", "r²SCAN+rVV10 elastic constants in VASP, with no result: 1,198 s on 16 vCPUs (AMD EPYC).", "r²SCAN response to a field in VASP (again, by damped steps, as the Born charges had missed their sum rule) (102 atoms): 3,626 s on 16 vCPUs (AMD EPYC)."]}